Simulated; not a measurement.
{"material": "amorphous Mo₆₈Ni₁₈P₁₄", "nominal_atomic_percent": {"Mo": 68.0, "Ni": 18.0, "P": 14.0}, "how_its_cells_were_made": "The learned potential PET-MAD-S 1.6 cooled 6 melts of about 100 atoms (starting temperature 2100 to 2500 K) at 23 to 27 K/ps, with its pressure corrected to DFT's, to 45% of their starting temperature, and then to 300 K in a few ps. VASP, in r²SCAN at one k-point, without spin, then relaxed each glass's atoms and volume at 0 K. So fast a quench leaves more disorder than a real glass has, and the composition may really crystallise or unmix.", "cell": "Number 5 of 6. One cell's values scatter about the glass's.", "atoms_in_the_cell": {"Mo": 68, "Ni": 18, "P": 14}, "structure": {"method": "A learned potential's quench, relaxed in r²SCAN by VASP.", "cubic_cell_side_angstrom": 11.3, "positions_angstrom": {"Mo": [[4.17, 8.97, 9.62], [2.43, 2.77, 3.21], [0.21, 4.76, 6.82], [4.68, 9.3, 1.1], [11.07, 3.79, 9.48], [4.83, 1.39, 5.19], [11.06, 6.44, 8.83], [1.12, 0.88, 1.61], [8.95, 2.0, 4.35], [6.65, 5.22, 9.7], [5.76, 10.22, 3.37], [5.11, 0.83, 9.71], [3.91, 8.2, 3.8], [3.26, 11.04, 11.26], [10.11, 10.5, 1.25], [1.15, 10.16, 3.95], [2.24, 6.96, 8.12], [7.88, 0.86, 11.12], [10.66, 8.82, 8.04], [0.77, 1.93, 7.8], [3.79, 10.18, 5.46], [2.15, 2.09, 10.44], [9.39, 4.71, 2.25], [10.58, 8.49, 2.88], [2.91, 5.85, 5.18], [8.66, 3.29, 10.98], [9.6, 8.94, 5.53], [7.56, 2.15, 6.55], [8.75, 4.51, 8.13], [3.38, 0.0, 2.84], [11.16, 6.25, 4.37], [10.55, 8.26, 11.16], [5.78, 6.06, 5.1], [6.33, 4.38, 7.16], [1.68, 9.37, 1.53], [9.13, 10.31, 9.7], [5.75, 3.09, 0.1], [6.09, 7.4, 2.58], [7.53, 9.52, 0.92], [1.57, 5.23, 2.49], [9.58, 5.57, 10.89], [5.37, 10.16, 7.48], [8.49, 6.95, 4.29], [0.23, 1.45, 4.8], [9.25, 1.82, 8.67], [8.29, 7.68, 9.72], [5.98, 7.33, 8.27], [7.49, 2.82, 2.02], [0.77, 10.51, 10.47], [9.99, 1.77, 1.94], [3.95, 6.13, 9.95], [7.39, 10.88, 5.45], [0.25, 3.67, 0.81], [5.69, 0.55, 1.21], [9.64, 0.11, 6.58], [10.79, 1.32, 10.72], [3.27, 7.11, 1.3], [8.51, 7.3, 1.57], [8.89, 4.59, 5.34], [2.19, 4.37, 8.8], [2.79, 3.25, 6.23], [6.53, 9.77, 9.89], [6.46, 8.54, 5.43], [1.06, 10.61, 6.52], [3.18, 4.12, 0.51], [1.44, 8.1, 5.82], [1.85, 8.24, 10.41], [1.21, 5.86, 10.97]], "Ni": [[4.56, 3.61, 9.24], [9.97, 10.92, 3.9], [2.75, 11.19, 8.67], [11.03, 3.51, 3.44], [6.06, 7.41, 11.13], [7.92, 9.25, 7.59], [6.61, 3.48, 4.54], [8.03, 0.22, 2.43], [4.19, 5.29, 2.9], [4.18, 5.46, 7.38], [7.2, 5.26, 0.92], [7.88, 6.76, 6.8], [8.1, 9.26, 3.4], [7.27, 0.32, 8.28], [5.25, 1.95, 7.47], [4.95, 2.65, 2.78], [4.13, 7.75, 6.42], [6.93, 2.68, 9.12]], "P": [[6.61, 1.3, 3.68], [1.19, 4.18, 4.75], [11.04, 11.23, 8.49], [1.63, 7.61, 3.29], [5.11, 5.55, 0.75], [2.47, 0.92, 5.21], [2.88, 9.3, 7.56], [3.24, 2.0, 8.3], [4.46, 3.9, 4.63], [10.96, 6.41, 1.47], [7.19, 5.15, 3.2], [3.6, 1.88, 1.17], [10.1, 2.76, 6.53], [10.07, 6.73, 6.58]]}}, "density": {"method": "The volume that VASP's r²SCAN gave after the learned potential's quench.", "known_error": "Against 31 measured amorphous metals it was 3% high on average, and its root-mean-square error in a change was 9%.", "g_per_cm3": 9.22}, "resistivity": {"method": "Calculated by the Kubo–Greenwood formula, in r²SCAN without spin, by our plane-wave PAW DFT code, at 500 eV on a shifted 3×3×3 mesh. The formula's delta function is broadened to a half-width of 0.1 eV at 1/e of its height. The conductivity is averaged over the axes. The structure is VASP's relaxed one, with no thermal motion, so the temperature enters only by the Fermi function. Spin–orbit coupling, localisation beyond the cell, and a real sample's impurities, voids and surfaces are left out.", "known_error": "It narrowly missed our bar on 93 measured amorphous metals with under 40% of Mn, Fe and Co. It was about 10% low on average, and the root-mean-square error of the logarithm was 26% (32% among films), against 53% for one constant. By a split made afterwards, the 71 that are based on transition metals give 21% against 28%, with 83% of clearly different pairs in the right order, where our bar is 85%. All ten that measure over 300 µΩ cm came out at 0.4 to 0.7 of that. Only one of the 93 held nitrogen, and none was a boride or phosphide of an early transition metal.", "cautions": ["Some of these results are doubtful; see the notes after them."], "at_300_k_microohm_cm": 141.0, "at_other_broadenings_microohm_cm": {"0.05 eV": 143.0, "0.2 eV": 134.0, "0.4 eV": 128.0}, "notes_on_the_results": {"cautions": ["In this cell, the program found no broadening at which the conductivity is level at 300 K.", "Among the checked alloys that were calculated at 100 to 200 µΩ cm, one constant did as well as this method (22%), so a small difference from another such alloy may not be real."]}}, "density_of_states": {"method": "Our sums over the same levels, in r²SCAN without spin, by our plane-wave PAW DFT code, each broadened by exp(−x²/s²) with s = 0.15 eV, and counting both spins.", "known_error": "It wasn't checked against measurements. A measured Sommerfeld coefficient is larger than the bare one, by the electrons' coupling to vibrations and spins.", "at_the_fermi_level_per_ev_and_atom": 0.73}, "run_times": ["r²SCAN ground state and Kubo–Greenwood sums in our DFT code (100 atoms): 261 s on 16 vCPUs (AMD EPYC)."]}